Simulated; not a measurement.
{"formula": "Ba2FeSbSe5", "space_group": "Pnma", "property": "magnetic ground state among collinear orders", "method": {"name": "r²SCAN+rVV10", "program": "dft", "known_error": "On insulators without a U in our tests, it told rightly whether a magnet has a net moment or is an antiferromagnet in 124 of 135, missed measured ordered moments by 0.4 μB on average, and gave an order to 9 of 22 that really have none. Its competing phases and elements may have used one too. Put on one zero, their energies agreed within 0.13 meV per atom in nine of ten, but about one magnetic run in fifty ended in another state."}, "notes": ["The moments are spins alone, and a site's is that within a sphere whose radius is about 0.4 of its atom's shortest bond.", "A label such as Se1 counts that element's sites, in the structure's order.", "The values with spin–orbit coupling rest on a further run, with no atom moved and the spins started along c. All the others leave it out.", "Without a U, the gap in r²SCAN+rVV10 of a compound with moments on an open d shell can be several times too narrow."], "caution": "Some of these results are doubtful; see the notes after them.", "structure": {"cell": {"a": 12.644, "b": 9.13, "c": 9.201}, "sites": [["Ba", "8d", 0.1754, 0.0078, 0.121], ["Fe", "4c", 0.4023, 0.25, 0.3317], ["Sb", "4c", 0.4726, 0.25, 0.9853], ["Se", "4c", 0.0066, 0.25, 0.9598], ["Se", "4c", 0.2208, 0.25, 0.3895], ["Se", "4c", 0.2828, 0.25, 0.8808], ["Se", "8d", 0.0582, 0.5404, 0.6828]], "relaxed_in": "r²SCAN+rVV10", "starting_structure": "a calculated one from the Materials Cloud three-dimensional crystals database, as copied in the data set Massive Atomic Diversity"}, "values": {"magnetic_order": "antiferromagnetic", "kind_of_order_is_decided_in_this_method": true, "net_moment_μB_per_formula_unit": 0.0, "site_moments_μB": {"Fe": [3.5, -3.5], "Se1": [0.15, -0.15], "Se2": [0.13, -0.13], "Se4": [0.12, -0.12]}, "with_spin_orbit": {"sizes_of_spin_moments_μB": {"Fe": 3.49}}, "without_it_on_the_same_k_points": {"sizes_of_spin_moments_μB": {"Fe": 3.5}}, "list_of_orders": [{"order": "the ground state's order (spins opposed in all of the Fe–Fe pairs at 6.04 Å and half at 6.50 Å)", "energy_meV_per_magnetic_atom": -24}, {"order": "spins opposed in half of the Fe–Fe pairs at 6.04 Å and half at 6.50 Å", "energy_meV_per_magnetic_atom": -21}, {"order": "spins opposed in half of the Fe–Fe pairs at 6.04 Å and all at 6.50 Å", "energy_meV_per_magnetic_atom": -13.9}, {"order": "spins opposed in all of the Fe–Fe pairs at 6.04 Å and none at 6.50 Å", "energy_meV_per_magnetic_atom": -13.8}, {"order": "parallel spins", "energy_meV_per_magnetic_atom": 0}]}, "ground_state": {"method": "r²SCAN+rVV10", "program": "dft", "energy_above_hull_meV_per_atom": 0}, "notes_on_the_results": {"notes": ["By their coarse meshes of k-points, the list's energies can be several meV off.", "Spins are opposed in all of the Fe–Fe pairs at 6.04 Å and in half at 6.50 Å. With its spins parallel, the net moment is 5.00 μB per formula unit, which counts the spin outside the spheres too.", "This is the lowest state found from ten collinear starts. The list's distances and energies, per Fe, are from rougher runs with fewer k-points, on the structure relaxed from parallel spins. With the full k-points, and relaxed only where that promised a gain, this state lies 24 meV per Fe below parallel spins. Relaxing this order promised next to no gain, so its structure is the one to which the parallel start relaxed. The list leaves out further states, from −12.1 up."]}}